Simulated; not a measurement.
{"material": "amorphous SiO₂/largely crystalline HfO₂ with an oxide layer of 75% P and 25% Al", "family": "dipole layers between amorphous silica and largely crystalline hafnia", "design": {"dopant": "P", "codopant": "Al", "share": 25}, "added_cations_1e14_per_cm2": {"Al": 1.81, "P": 5.44}, "method": "Learned potentials made this structure. NEP89 quenched the two films, and PET-MAD relaxed them, and then, with every mass set to 25 u, melted the middle of the stack at 5000 K, held it at 3200 K for 4.5 ps, cooled it to 1400 K in 9 ps and then to 100 K, and relaxed it. r²SCAN at 500 eV (PAW, Γ point, dipole correction) then relaxed it for up to 12 steps, towards 0.12 eV/Å. Atoms tagged 0 stayed where the potentials put them, and those tagged 2 moved as one body. The undoped stacks' and crystalline oxides' values were calculated beforehand in the DFT code, with the same PAW files. A threshold shift is the vacuum step of a blank, which is the same stack with a layer of HfO₂, less this stack's. In trials with P alone, no chain of bonds joined the silica to the hafnia in 3 of 16 cells. The shift of such a cell is that of two separate faces with the oxide between them, and not of a bonded gate stack.", "check_against_measurements": "This method missed its check: for six elements, differences between mean shifts were 0.32 V off, where 0.25 was allowed and predicting no change gives 0.44. That supports a large change's direction, and not its size. The other quantities are unchecked. Measured with Al alone, in other stacks: +40 mV for each 10¹⁴/cm² (Suarez-Segovia et al., IEEE Electron Device Letters), and +0.12 V for 0.56 nm of its oxide (Zheng et al., IEEE Transactions on Electron Devices, 2022). No measured shift was compared for P.", "limits": "There is no silicon channel, gate metal or fixed charge, and the layer was put at the interface by hand. The potentials have no explicit long-range electrostatics. PET-MAD's energies favour large dipoles more than r²SCAN's do, so it probably exaggerates differences between layers. The slab's free faces can set its gap. The melt's height is fixed by an assumed volume for each oxide, which the added thickness mostly repeats.", "note": "This is one small glass. Its step scatters from glass to glass by 0.6 to 1.2 V, depending on the layer, so only the mean of many is a prediction. A state's shares are as the DFT code divides it among the atoms, and another division would give other shares.", "zero_of_the_shifts": "The blank only adds HfO₂ to HfO₂, which should shift nothing, yet its vacuum step lies 0.26 ± 0.05 V from that of the stack with no layer, for an unknown cause. So the zero of these shifts is unsure by about that much, and those from the blank were mostly more negative than the measured ones.", "threshold_shift_of_all_cells_V": {"mean": -0.291, "standard_error": 0.093, "cells": 126, "mean_from_the_stack_with_no_layer": -0.027}, "r2SCAN": {"vacuum_step_hafnia_less_silica_eV": -0.785, "slab_gap_eV": 4.29, "highest_filled_state_shares": {"Si": 0.0, "O": 0.94, "Hf": 0.01, "P": 0.04, "Al": 0.0}, "lowest_empty_state_shares": {"Si": 0.0, "O": 0.41, "Hf": 0.59, "P": 0.0, "Al": 0.0}, "threshold_shift_V": -0.066, "largest_force_left_eV_per_angstrom": 0.054, "dopants": {"Al": {"effective_coordination_number": 4.25, "oxygen_bond_angstrom": 1.811, "share_of_its_oxygens_on_Si": 0.0, "share_of_its_oxygens_on_Hf": 0.44}, "P": {"effective_coordination_number": 3.85, "oxygen_bond_angstrom": 1.539, "share_of_its_oxygens_on_Si": 0.1, "share_of_its_oxygens_on_Hf": 0.43}}, "Si_O_Si_bridges": 47, "oxygens_on_one_Si": 2, "O_O_bonds": 0}, "structure_from_the_learned_potentials": {"cell_angstrom": [10.5, 10.5, 30.0], "elements": "Si O Si O O O O O O Si O O O O Si Si O Si O Si O O O O Si O Si Si O O Si O O Si Si Si O O O Si O Si O O O Si Si Si Si O O O O O O O O O O O Si Si O O Si O O Si O O O O O O O Hf Hf O O Hf O O O Hf O O Hf O Hf O O Hf O Hf O O Hf Hf O O Hf O O Hf O O O O Hf Hf Hf O O O O O Hf O Hf O O O O O O O O Hf Hf O O O Hf Hf Hf O O O O O O Hf Hf O O P O O P O O P O P O P P O O O O O O O Al O O O Al O", "tags": "00010100001101010001111001111001111101100101001000011001000111011110001111212111112121212121211111221211212122221112212222211211122122121222122211111111111111111111111111", "positions_angstrom": [[9.522, 5.212, 6.48], [1.116, 10.161, 7.69], [8.882, 2.516, 6.473], [1.857, 9.934, 12.15], [2.77, 6.05, 5.647], [8.287, 3.31, 12.333], [8.828, 3.955, 5.696], [6.67, 3.954, 9.046], [2.35, 8.626, 5.765], [1.227, 9.735, 6.101], [0.864, 7.612, 13.01], [9.752, 5.562, 12.486], [7.623, 1.512, 6.206], [4.368, 8.238, 10.15], [9.323, 7.994, 6.42], [3.396, 4.433, 9.209], [2.025, 3.406, 5.385], [4.542, 7.228, 8.93], [2.175, 1.933, 7.436], [2.902, 0.346, 11.251], [8.592, 1.384, 10.625], [0.815, 1.869, 9.606], [2.579, 1.905, 11.58], [5.944, 7.46, 8.112], [6.15, 8.318, 6.732], [4.37, 10.26, 11.69], [10.123, 7.091, 12.109], [9.612, 7.939, 9.493], [2.724, 0.204, 9.631], [8.635, 5.38, 7.847], [1.447, 2.0, 5.978], [7.311, 9.776, 10.74], [6.166, 2.263, 10.942], [7.547, 8.274, 11.321], [9.496, 4.168, 11.705], [1.476, 2.814, 10.782], [1.71, 0.561, 5.258], [4.235, 3.082, 9.446], [6.11, 8.003, 12.034], [3.375, 7.465, 6.216], [9.518, 6.581, 5.637], [7.545, 2.01, 11.73], [7.717, 8.217, 6.312], [4.299, 5.737, 9.549], [3.365, 7.484, 7.841], [2.111, 4.739, 6.361], [2.089, 8.654, 13.121], [8.258, 4.146, 8.823], [6.875, 0.624, 7.372], [3.033, 4.495, 7.657], [9.944, 7.774, 7.926], [0.964, 3.586, 16.107], [0.339, 3.281, 11.809], [5.924, 9.937, 6.824], [8.842, 2.826, 8.071], [9.767, 9.535, 9.879], [4.935, 7.755, 5.76], [0.576, 4.932, 6.86], [10.242, 9.147, 5.731], [0.09, 7.166, 10.532], [8.456, 10.48, 9.818], [5.768, 2.683, 9.449], [5.98, 1.523, 8.364], [8.085, 7.487, 9.965], [4.645, 8.637, 11.685], [9.082, 4.434, 10.169], [8.788, 8.02, 12.354], [1.67, 0.915, 8.588], [10.326, 1.927, 6.101], [8.086, 10.448, 8.217], [2.108, 4.19, 10.166], [3.538, 8.017, 12.726], [6.8, 4.019, 18.83], [1.245, 8.865, 20.376], [1.408, 4.677, 24.738], [1.65, 10.451, 19.067], [8.413, 6.122, 23.208], [8.344, 1.109, 21.02], [8.384, 8.947, 20.765], [10.059, 7.878, 20.664], [3.308, 1.153, 19.196], [1.49, 1.104, 21.029], [6.656, 2.287, 22.732], [10.16, 2.221, 20.592], [1.402, 2.234, 24.675], [4.917, 6.496, 20.92], [3.157, 3.53, 24.314], [10.196, 6.31, 19.518], [6.658, 3.536, 24.318], [1.24, 3.593, 20.878], [4.911, 9.928, 24.734], [3.1, 2.549, 20.623], [10.155, 7.529, 22.717], [3.265, 7.762, 20.621], [8.539, 3.576, 20.73], [1.656, 6.355, 21.128], [8.205, 10.367, 19.201], [4.932, 10.377, 19.642], [6.661, 10.256, 22.921], [8.414, 9.934, 24.732], [6.694, 2.584, 20.576], [3.161, 5.0, 22.922], [2.893, 3.902, 18.975], [6.597, 7.727, 20.583], [10.158, 10.256, 22.911], [4.895, 3.512, 20.3], [3.156, 2.279, 22.727], [7.323, 6.772, 18.721], [4.911, 0.871, 23.212], [10.161, 8.783, 24.3], [1.409, 0.868, 23.2], [10.15, 2.283, 22.721], [10.183, 0.501, 19.434], [1.366, 5.762, 17.227], [1.283, 1.6, 17.652], [8.409, 2.241, 24.684], [4.911, 6.119, 23.211], [7.078, 1.12, 13.015], [3.162, 8.782, 24.305], [6.671, 7.535, 22.726], [3.165, 7.528, 22.722], [3.163, 10.252, 22.914], [4.905, 4.68, 24.742], [3.363, 9.176, 19.118], [4.935, 8.982, 21.095], [1.411, 7.486, 24.67], [4.92, 1.198, 21.181], [1.338, 5.094, 19.561], [8.468, 5.095, 19.385], [8.421, 7.491, 24.683], [6.66, 5.007, 22.929], [6.485, 9.175, 19.074], [8.409, 0.875, 23.206], [1.41, 6.114, 23.204], [4.805, 3.927, 18.217], [4.904, 2.237, 24.688], [10.208, 3.954, 18.703], [4.916, 7.487, 24.681], [8.41, 4.685, 24.739], [10.16, 5.001, 22.918], [8.2, 6.314, 21.077], [6.666, 8.784, 24.31], [10.156, 3.531, 24.31], [1.412, 9.928, 24.725], [5.363, 0.935, 14.795], [1.172, 2.084, 16.234], [2.359, 1.642, 15.377], [2.84, 6.638, 18.858], [8.87, 1.882, 16.27], [7.569, 7.836, 16.331], [1.412, 9.408, 17.165], [6.542, 1.807, 14.343], [6.555, 1.176, 19.171], [2.789, 6.322, 17.347], [8.884, 3.392, 16.389], [8.257, 7.371, 17.53], [2.536, 9.107, 16.216], [6.306, 3.244, 14.316], [9.057, 5.963, 17.286], [4.626, 2.417, 17.068], [3.968, 5.431, 17.009], [3.729, 10.031, 16.388], [8.626, 1.104, 17.518], [10.292, 1.45, 15.632], [4.044, 1.256, 15.918], [3.024, 7.602, 16.452], [9.12, 8.46, 18.275], [2.095, 9.093, 14.726], [10.21, 4.551, 16.965], [7.813, 1.378, 15.258]]}, "structure_after_r2SCAN": {"cell_angstrom": [10.5, 10.5, 30.0], "elements": "Si O Si O O O O O O Si O O O O Si Si O Si O Si O O O O Si O Si Si O O Si O O Si Si Si O O O Si O Si O O O Si Si Si Si O O O O O O O O O O O Si Si O O Si O O Si O O O O O O O Hf Hf O O Hf O O O Hf O O Hf O Hf O O Hf O Hf O O Hf Hf O O Hf O O Hf O O O O Hf Hf Hf O O O O O Hf O Hf O O O O O O O O Hf Hf O O O Hf Hf Hf O O O O O O Hf Hf O O P O O P O O P O P O P P O O O O O O O Al O O O Al O", "tags": "00010100001101010001111001111001111101100101001000011001000111011110001111212111112121212121211111221211212122221112212222211211122122121222122211111111111111111111111111", "positions_angstrom": [[9.522, 5.212, 6.48], [1.116, 10.161, 7.69], [8.882, 2.516, 6.473], [1.893, 9.881, 12.242], [2.77, 6.05, 5.647], [8.236, 3.334, 12.318], [8.828, 3.955, 5.696], [6.67, 3.954, 9.046], [2.35, 8.626, 5.765], [1.227, 9.735, 6.101], [0.894, 7.544, 12.991], [9.723, 5.567, 12.46], [7.623, 1.512, 6.206], [4.413, 8.284, 10.106], [9.323, 7.994, 6.42], [3.388, 4.432, 9.215], [2.025, 3.406, 5.385], [4.542, 7.228, 8.93], [2.175, 1.933, 7.436], [2.877, 0.314, 11.291], [8.601, 1.432, 10.562], [0.803, 1.876, 9.586], [2.527, 1.873, 11.599], [5.944, 7.46, 8.112], [6.15, 8.318, 6.732], [4.364, 10.251, 11.703], [10.132, 7.086, 12.099], [9.629, 7.96, 9.493], [2.686, 0.186, 9.664], [8.635, 5.38, 7.847], [1.447, 2.0, 5.978], [7.351, 9.802, 10.736], [6.159, 2.248, 10.948], [7.578, 8.304, 11.321], [9.469, 4.17, 11.701], [1.451, 2.801, 10.784], [1.71, 0.561, 5.258], [4.239, 3.088, 9.443], [6.141, 8.025, 12.014], [3.375, 7.465, 6.216], [9.518, 6.581, 5.637], [7.561, 2.007, 11.7], [7.717, 8.217, 6.312], [4.278, 5.747, 9.562], [3.365, 7.484, 7.841], [2.111, 4.739, 6.361], [2.155, 8.53, 13.116], [8.258, 4.146, 8.823], [6.875, 0.624, 7.372], [3.033, 4.495, 7.657], [9.944, 7.774, 7.926], [1.401, 3.029, 15.984], [0.303, 3.268, 11.801], [5.924, 9.937, 6.824], [8.842, 2.826, 8.071], [9.798, 9.559, 9.868], [4.935, 7.755, 5.76], [0.576, 4.932, 6.86], [10.242, 9.147, 5.731], [0.103, 7.173, 10.522], [8.485, 10.502, 9.805], [5.769, 2.682, 9.453], [5.98, 1.523, 8.364], [8.102, 7.52, 9.96], [4.675, 8.636, 11.651], [9.077, 4.444, 10.162], [8.822, 8.047, 12.344], [1.67, 0.915, 8.588], [10.326, 1.927, 6.101], [8.086, 10.448, 8.217], [2.102, 4.17, 10.169], [3.572, 7.915, 12.613], [7.276, 3.472, 18.761], [1.682, 8.356, 20.302], [1.887, 4.182, 24.652], [2.106, 9.953, 19.041], [8.892, 5.628, 23.122], [8.822, 0.604, 20.933], [8.85, 8.449, 20.703], [10.505, 7.347, 20.552], [3.774, 0.632, 19.141], [1.948, 0.595, 20.937], [7.135, 1.792, 22.646], [10.629, 1.752, 20.506], [1.88, 1.739, 24.589], [5.39, 5.988, 20.814], [3.636, 3.035, 24.228], [10.667, 5.712, 19.502], [7.137, 3.042, 24.232], [1.74, 3.082, 20.823], [5.39, 9.433, 24.649], [3.592, 2.043, 20.543], [10.634, 7.034, 22.631], [3.74, 7.249, 20.536], [8.998, 3.071, 20.694], [2.169, 5.845, 21.037], [8.681, 9.847, 19.132], [5.412, 9.859, 19.554], [7.14, 9.762, 22.835], [8.893, 9.44, 24.646], [7.165, 2.059, 20.496], [3.64, 4.506, 22.837], [3.389, 3.394, 18.905], [7.07, 7.221, 20.496], [10.636, 9.761, 22.825], [5.374, 3.006, 20.204], [3.635, 1.785, 22.641], [7.792, 6.222, 18.618], [5.39, 0.376, 23.126], [10.64, 8.288, 24.215], [1.888, 0.373, 23.114], [10.629, 1.788, 22.635], [10.63, 0.072, 19.299], [1.817, 5.178, 17.168], [1.814, 1.056, 17.522], [8.888, 1.746, 24.598], [5.39, 5.624, 23.125], [7.218, 1.014, 12.927], [3.641, 8.287, 24.219], [7.15, 7.04, 22.64], [3.643, 7.033, 22.636], [3.642, 9.758, 22.828], [5.384, 4.185, 24.657], [3.83, 8.668, 19.059], [5.421, 8.481, 21.009], [1.889, 6.992, 24.584], [5.419, 0.696, 21.085], [1.833, 4.566, 19.5], [8.927, 4.55, 19.331], [8.9, 6.996, 24.597], [7.139, 4.512, 22.843], [6.963, 8.644, 18.979], [8.888, 0.38, 23.12], [1.889, 5.619, 23.118], [5.284, 3.428, 18.121], [5.383, 1.742, 24.602], [10.694, 3.355, 18.682], [5.395, 6.992, 24.595], [8.889, 4.19, 24.653], [10.639, 4.506, 22.832], [8.658, 5.816, 20.989], [7.145, 8.29, 24.225], [10.635, 3.036, 24.224], [1.891, 9.433, 24.639], [5.884, 0.411, 14.873], [1.669, 1.537, 16.11], [2.87, 1.141, 15.246], [3.294, 6.15, 18.742], [9.383, 1.195, 16.132], [8.217, 7.304, 16.253], [1.806, 8.845, 17.202], [6.972, 1.401, 14.436], [7.064, 0.654, 19.078], [3.218, 5.792, 17.245], [9.377, 2.678, 16.437], [8.8, 6.79, 17.485], [2.871, 8.592, 16.184], [6.748, 2.808, 14.747], [9.545, 5.339, 17.255], [5.049, 1.854, 17.085], [4.418, 4.936, 16.895], [4.1, 9.479, 16.317], [9.045, 0.255, 17.238], [10.823, 0.836, 15.503], [4.494, 0.705, 15.918], [3.342, 7.065, 16.295], [9.662, 7.826, 18.306], [2.309, 8.732, 14.748], [10.669, 3.912, 16.946], [8.41, 0.856, 14.957]]}, "run_times": ["melt and quench of 2 cells with the learned potential PET-MAD, 64 runs (170 atoms): 2,314 to 6,516 s each on 4 vCPUs (AMD EPYC, Intel Xeon).", "r²SCAN relaxation, 128 runs (170 atoms): 113 to 1,440 s each on 16 vCPUs (AMD EPYC, Intel Xeon).", "HSE06 single point, 3 runs (170 atoms): 576 to 967 s each on 16 vCPUs (AMD EPYC, Intel Xeon)."]}